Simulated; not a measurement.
{"material": "amorphous SiO₂/largely crystalline HfO₂ with an oxide layer of 75% Bi and 25% La", "family": "dipole layers between amorphous silica and largely crystalline hafnia", "design": {"dopant": "La", "codopant": "Bi", "share": 75}, "added_cations_1e14_per_cm2": {"Bi": 5.44, "La": 1.81}, "method": "Learned potentials made this structure. NEP89 quenched the two films, and PET-MAD relaxed them, and then, with every mass set to 25 u, melted the middle of the stack at 5000 K, held it at 3200 K for 4.5 ps, cooled it to 1400 K in 9 ps and then to 100 K, and relaxed it. r²SCAN at 500 eV (PAW, Γ point, dipole correction) then relaxed it for up to 12 steps, towards 0.12 eV/Å. Atoms tagged 0 stayed where the potentials put them, and those tagged 2 moved as one body. The undoped stacks' and crystalline oxides' values were calculated beforehand in the DFT code, with the same PAW files. A threshold shift is the vacuum step of a blank, which is the same stack with a layer of HfO₂, less this stack's.", "check_against_measurements": "This method missed its check: for six elements, differences between mean shifts were 0.32 V off, where 0.25 was allowed and predicting no change gives 0.44. That supports a large change's direction, and not its size. The other quantities are unchecked. No measured shift was compared for Bi.", "limits": "There is no silicon channel, gate metal or fixed charge, and the layer was put at the interface by hand. The potentials have no explicit long-range electrostatics. PET-MAD's energies favour large dipoles more than r²SCAN's do, so it probably exaggerates differences between layers. The slab's free faces can set its gap. The melt's height is fixed by an assumed volume for each oxide, which the added thickness mostly repeats.", "note": "This is one small glass. Its step scatters from glass to glass by 0.6 to 1.2 V, depending on the layer, so only the mean of many is a prediction. A state's shares are as the DFT code divides it among the atoms, and another division would give other shares.", "zero_of_the_shifts": "The blank only adds HfO₂ to HfO₂, which should shift nothing, yet its vacuum step lies 0.26 ± 0.05 V from that of the stack with no layer, for an unknown cause. So the zero of these shifts is unsure by about that much, and those from the blank were mostly more negative than the measured ones.", "threshold_shift_of_all_cells_V": {"mean": -0.705, "standard_error": 0.06, "cells": 126, "mean_from_the_stack_with_no_layer": -0.448}, "r2SCAN": {"vacuum_step_hafnia_less_silica_eV": -1.173, "slab_gap_eV": 3.576, "highest_filled_state_shares": {"O": 0.92, "Si": 0.03, "Hf": 0.0, "Bi": 0.02, "La": 0.02}, "lowest_empty_state_shares": {"O": 0.44, "Si": 0.01, "Hf": 0.06, "Bi": 0.47, "La": 0.03}, "threshold_shift_V": -0.411, "largest_force_left_eV_per_angstrom": 0.067, "dopants": {"Bi": {"effective_coordination_number": 4.34, "oxygen_bond_angstrom": 2.263, "share_of_its_oxygens_on_Si": 0.41, "share_of_its_oxygens_on_Hf": 0.73}, "La": {"effective_coordination_number": 4.63, "oxygen_bond_angstrom": 2.404, "share_of_its_oxygens_on_Si": 0.6, "share_of_its_oxygens_on_Hf": 0.4}}, "Si_O_Si_bridges": 41, "oxygens_on_one_Si": 15, "O_O_bonds": 0}, "structure_from_the_learned_potentials": {"cell_angstrom": [10.5, 10.5, 30.0], "elements": "O O Si O O O O Si O O O Si O O O Si O Si Si O O O O O O O Si O Si Si O O O Si O O Si O Si O Si O O O O Si O O Si O Si O O O O Si O O Si O O Si Si O O Si Si O Si Si O O O Hf O Hf O Hf Hf Hf Hf Hf O O O O O Hf O O O O O O O Hf O Hf O Hf O Hf O O Hf O Hf O Hf O O O Hf O O O O Hf O O O O O Hf O Hf Hf O O O Hf O Hf O O O O Hf O Hf O O O O Bi Bi O O O O Bi O O O O O La O O Bi La Bi O Bi", "tags": "01110110011110011111010011011001010100000110011000001100011110110000110111122212122222121112121122212221112212111122212212121121121111112222212111111111111111111111", "positions_angstrom": [[8.967, 6.445, 8.448], [8.699, 3.42, 12.561], [2.173, 6.209, 14.129], [5.11, 6.644, 10.078], [9.405, 0.626, 8.334], [4.942, 5.958, 16.493], [9.356, 4.901, 10.58], [9.169, 3.607, 6.579], [5.308, 5.463, 5.62], [5.644, 9.812, 18.89], [7.275, 4.763, 16.607], [6.228, 5.951, 17.517], [1.337, 9.092, 12.162], [7.286, 8.563, 8.212], [1.901, 3.538, 7.861], [2.039, 3.768, 12.311], [7.539, 0.507, 10.197], [2.047, 4.355, 9.268], [9.107, 0.056, 9.799], [2.482, 9.605, 9.883], [4.008, 9.13, 7.7], [3.63, 4.71, 9.384], [6.119, 5.39, 8.053], [0.86, 5.498, 9.121], [5.476, 9.453, 10.811], [6.887, 5.1, 11.488], [3.455, 10.267, 8.696], [9.377, 1.793, 18.796], [1.462, 10.273, 11.048], [6.698, 5.622, 6.501], [3.082, 10.198, 5.539], [0.798, 3.178, 13.209], [2.336, 0.606, 7.872], [9.77, 3.028, 13.741], [7.866, 4.524, 6.154], [2.212, 5.355, 12.731], [9.377, 0.523, 6.707], [7.292, 7.122, 6.145], [1.704, 3.716, 6.258], [3.676, 7.601, 5.405], [1.979, 0.696, 6.277], [10.455, 0.416, 10.708], [5.774, 7.266, 12.521], [3.804, 6.419, 7.585], [4.608, 0.813, 9.219], [4.053, 4.687, 15.984], [5.258, 1.504, 11.557], [8.884, 2.026, 6.255], [8.414, 7.812, 9.122], [9.402, 3.874, 8.164], [4.685, 5.792, 8.776], [0.396, 0.261, 6.13], [1.736, 3.656, 10.714], [3.063, 7.54, 14.234], [2.661, 4.949, 5.695], [9.754, 5.168, 9.069], [0.123, 4.007, 5.897], [0.669, 6.835, 14.437], [3.825, 1.414, 12.408], [4.902, 3.756, 14.998], [7.645, 7.358, 10.493], [7.172, 8.71, 6.578], [8.449, 4.913, 11.91], [2.476, 0.947, 11.552], [8.358, 9.813, 6.209], [4.127, 9.036, 6.084], [3.829, 6.07, 6.002], [2.122, 2.226, 5.701], [6.344, 6.639, 11.188], [5.804, 0.442, 10.41], [5.762, 9.239, 5.912], [9.422, 8.935, 9.658], [0.224, 7.843, 17.281], [9.047, 5.687, 20.546], [0.404, 0.449, 16.54], [3.89, 9.43, 23.06], [0.389, 5.549, 24.54], [2.137, 1.594, 24.164], [9.055, 0.301, 15.843], [7.386, 4.186, 23.07], [5.714, 5.925, 20.492], [2.139, 6.846, 24.168], [9.128, 5.597, 22.589], [7.39, 7.994, 24.595], [9.126, 0.346, 22.577], [0.388, 7.992, 24.591], [9.564, 9.201, 14.805], [0.388, 4.183, 23.066], [3.834, 1.77, 20.628], [0.419, 3.575, 17.181], [7.364, 4.546, 20.959], [5.641, 8.316, 22.78], [2.134, 1.976, 18.665], [2.137, 5.596, 22.585], [3.887, 9.709, 20.842], [7.338, 8.571, 18.822], [7.386, 2.741, 24.593], [7.388, 9.432, 23.06], [9.135, 3.07, 22.777], [5.636, 0.64, 20.476], [9.137, 8.316, 22.776], [0.387, 9.431, 23.062], [7.382, 0.299, 24.535], [0.444, 1.714, 20.698], [3.852, 8.488, 19.107], [0.412, 9.702, 20.938], [9.134, 1.596, 24.163], [5.636, 3.07, 22.779], [2.122, 0.594, 20.462], [5.639, 5.598, 22.587], [0.25, 4.411, 20.974], [3.98, 7.017, 20.706], [0.381, 3.22, 19.277], [5.756, 4.807, 18.732], [3.89, 0.296, 24.533], [2.14, 3.067, 22.774], [0.388, 2.74, 24.586], [9.148, 0.497, 20.429], [5.635, 0.347, 22.575], [3.888, 7.991, 24.591], [7.554, 7.045, 20.277], [2.138, 8.317, 22.776], [5.523, 7.237, 18.674], [5.64, 6.845, 24.173], [9.179, 9.425, 19.04], [0.52, 8.448, 19.147], [5.636, 1.592, 24.163], [0.25, 6.911, 20.421], [4.087, 4.481, 20.853], [0.38, 0.299, 24.533], [3.862, 3.267, 19.187], [3.846, 9.16, 17.074], [2.197, 5.941, 20.486], [7.426, 9.78, 16.97], [9.43, 1.54, 14.285], [5.383, 1.866, 18.618], [7.385, 5.55, 24.551], [9.137, 6.847, 24.172], [3.885, 2.739, 24.593], [3.888, 4.183, 23.067], [2.135, 0.344, 22.58], [9.327, 4.69, 18.79], [3.888, 5.549, 24.542], [3.372, 2.956, 12.75], [5.442, 0.173, 16.829], [7.474, 2.885, 18.523], [9.403, 4.035, 14.965], [7.374, 1.678, 20.425], [2.119, 4.434, 19.242], [8.908, 6.042, 12.952], [6.984, 3.445, 14.88], [7.596, 6.924, 17.544], [7.462, 1.856, 16.306], [7.321, 9.704, 20.853], [3.602, 3.68, 17.183], [2.629, 5.188, 15.335], [4.003, 8.66, 12.326], [2.069, 9.76, 18.938], [2.276, 7.235, 18.899], [9.548, 5.476, 16.636], [1.673, 8.824, 15.914], [9.891, 7.988, 13.039], [4.014, 0.305, 13.561], [1.774, 2.214, 16.488]]}, "structure_after_r2SCAN": {"cell_angstrom": [10.5, 10.5, 30.0], "elements": "O O Si O O O O Si O O O Si O O O Si O Si Si O O O O O O O Si O Si Si O O O Si O O Si O Si O Si O O O O Si O O Si O Si O O O O Si O O Si O O Si Si O O Si Si O Si Si O O O Hf O Hf O Hf Hf Hf Hf Hf O O O O O Hf O O O O O O O Hf O Hf O Hf O Hf O O Hf O Hf O Hf O O O Hf O O O O Hf O O O O O Hf O Hf Hf O O O Hf O Hf O O O O Hf O Hf O O O O Bi Bi O O O O Bi O O O O O La O O Bi La Bi O Bi", "tags": "01110110011110011111010011011001010100000110011000001100011110110000110111122212122222121112121122212221112212111122212212121121121111112222212111111111111111111111", "positions_angstrom": [[8.967, 6.445, 8.448], [8.628, 3.254, 12.268], [2.078, 5.999, 13.866], [5.105, 6.696, 10.044], [9.405, 0.626, 8.334], [4.863, 5.796, 16.118], [9.386, 5.005, 10.606], [9.169, 3.607, 6.579], [5.308, 5.463, 5.62], [5.622, 9.632, 18.471], [7.182, 4.564, 16.191], [6.174, 5.765, 17.107], [1.324, 9.005, 12.136], [7.286, 8.563, 8.212], [1.901, 3.538, 7.861], [1.94, 3.563, 12.141], [7.548, 0.507, 10.19], [2.038, 4.344, 9.246], [9.118, 0.056, 9.799], [2.481, 9.556, 9.852], [4.008, 9.13, 7.7], [3.607, 4.743, 9.417], [6.119, 5.39, 8.053], [0.86, 5.498, 9.121], [5.5, 9.44, 10.774], [6.832, 5.036, 11.316], [3.455, 10.267, 8.696], [9.358, 1.626, 18.373], [1.458, 10.187, 11.037], [6.698, 5.622, 6.501], [3.082, 10.198, 5.539], [0.711, 2.898, 12.993], [2.336, 0.606, 7.872], [9.66, 2.726, 13.434], [7.866, 4.524, 6.154], [2.03, 5.17, 12.466], [9.377, 0.523, 6.707], [7.292, 7.122, 6.145], [1.704, 3.716, 6.258], [3.676, 7.601, 5.405], [1.979, 0.696, 6.277], [10.476, 0.386, 10.702], [5.8, 7.219, 12.491], [3.804, 6.419, 7.585], [4.608, 0.813, 9.219], [4.018, 4.499, 15.61], [5.276, 1.462, 11.57], [8.884, 2.026, 6.255], [8.414, 7.812, 9.122], [9.402, 3.874, 8.164], [4.685, 5.792, 8.776], [0.396, 0.261, 6.13], [1.684, 3.44, 10.548], [3.004, 7.3, 13.952], [2.661, 4.949, 5.695], [9.754, 5.168, 9.069], [0.123, 4.007, 5.897], [0.592, 6.625, 14.193], [3.835, 1.338, 12.396], [4.877, 3.648, 14.575], [7.66, 7.352, 10.502], [7.172, 8.71, 6.578], [8.359, 4.811, 11.833], [2.511, 0.81, 11.561], [8.358, 9.813, 6.209], [4.127, 9.036, 6.084], [3.829, 6.07, 6.002], [2.122, 2.226, 5.701], [6.344, 6.609, 11.14], [5.82, 0.433, 10.39], [5.762, 9.239, 5.912], [9.424, 8.932, 9.653], [0.162, 7.697, 16.901], [9.035, 5.532, 20.124], [0.342, 0.273, 16.079], [3.883, 9.295, 22.639], [0.381, 5.414, 24.119], [2.13, 1.459, 23.743], [8.974, 0.059, 15.464], [7.378, 4.051, 22.649], [5.7, 5.77, 20.078], [2.131, 6.711, 23.747], [9.121, 5.462, 22.168], [7.383, 7.859, 24.174], [9.119, 0.211, 22.156], [0.381, 7.857, 24.17], [9.446, 8.933, 14.446], [0.38, 4.048, 22.645], [3.815, 1.617, 20.241], [0.456, 3.413, 16.778], [7.355, 4.396, 20.541], [5.634, 8.181, 22.358], [2.13, 1.798, 18.26], [2.13, 5.46, 22.164], [3.873, 9.556, 20.42], [7.316, 8.403, 18.378], [7.378, 2.606, 24.172], [7.38, 9.297, 22.64], [9.127, 2.935, 22.356], [5.622, 0.47, 20.054], [9.13, 8.181, 22.355], [0.38, 9.296, 22.641], [7.375, 0.164, 24.114], [0.434, 1.567, 20.278], [3.824, 8.321, 18.692], [0.395, 9.556, 20.518], [9.126, 1.46, 23.742], [5.629, 2.934, 22.358], [2.107, 0.442, 20.037], [5.632, 5.463, 22.166], [0.246, 4.262, 20.546], [3.963, 6.865, 20.285], [0.376, 3.066, 18.846], [5.713, 4.635, 18.333], [3.882, 0.161, 24.112], [2.132, 2.932, 22.353], [0.381, 2.604, 24.165], [9.133, 0.341, 20.007], [5.628, 0.212, 22.154], [3.881, 7.856, 24.17], [7.55, 6.88, 19.837], [2.131, 8.182, 22.355], [5.506, 7.061, 18.25], [5.632, 6.71, 23.752], [9.148, 9.281, 18.613], [0.496, 8.29, 18.756], [5.628, 1.457, 23.742], [0.229, 6.759, 20.023], [4.08, 4.331, 20.45], [0.372, 0.164, 24.112], [3.858, 3.097, 18.797], [3.813, 8.966, 16.654], [2.174, 5.779, 20.065], [7.354, 9.516, 16.515], [9.236, 1.22, 13.836], [5.37, 1.683, 18.235], [7.377, 5.414, 24.13], [9.129, 6.712, 23.751], [3.877, 2.604, 24.172], [3.881, 4.048, 22.646], [2.128, 0.209, 22.16], [9.321, 4.542, 18.358], [3.88, 5.414, 24.121], [3.3, 2.862, 12.661], [5.39, -0.02, 16.394], [7.449, 2.713, 18.125], [9.295, 3.633, 14.725], [7.363, 1.514, 20.024], [2.124, 4.267, 18.83], [8.683, 5.831, 13.035], [6.92, 3.165, 14.527], [7.567, 6.708, 17.127], [7.41, 1.596, 15.98], [7.304, 9.542, 20.433], [3.631, 3.44, 16.782], [2.552, 4.946, 15.021], [4.01, 8.572, 12.226], [2.048, 9.593, 18.51], [2.245, 7.073, 18.491], [9.425, 5.31, 16.201], [1.611, 8.678, 15.534], [9.808, 7.721, 12.772], [4.046, 0.253, 13.574], [1.768, 2.035, 16.076]]}, "run_times": ["melt and quench of 2 cells with the learned potential PET-MAD, 64 runs (164 atoms): 2,636 to 8,797 s each on 4 vCPUs (AMD EPYC, Intel Xeon).", "r²SCAN relaxation, 127 runs (164 atoms): 116 to 1,249 s each on 16 vCPUs (AMD EPYC, Intel Xeon).", "HSE06 single point, 4 runs (164 atoms): 659 to 1,110 s each on 16 vCPUs (Intel Xeon)."]}